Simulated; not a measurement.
{"formula": "ScTi2", "space_group": "P-62m", "property": "electric field gradients and quadrupole couplings", "method": {"name": "r²SCAN", "program": "dft", "known_error": "In our tests on 74 crystals, none a known magnet or with a U, 83 quadrupole couplings lay typically 10% from the measured ones, but small ones can be far off, and in four salts with nearly degenerate d orbitals Fe's Mössbauer splittings were mostly 1.6 to 3 times too large."}, "notes": ["The gradients are for atoms at rest. Vzz is the tensor's principal value of largest size. A coupling is the size of eQVzz/h, for the isotope's tabulated quadrupole moment Q (Stone, IAEA, INDC(NDS)-0833, 2021). A site's number counts its element's sites in the structure's order.", "The remaining notes are on the crystal's structure and ground state.", "r²SCAN can give a metal moments that are too large, or that the real one lacks, and can choose the wrong order."], "caution": "Some of these results are doubtful; see the notes after them.", "values": {"sites": {"Sc": {"Vzz_1e21_V_per_m2": 1.04, "asymmetry": 0.18, "Vzz_axis": "along c", "isotope": "45Sc", "quadrupole_coupling_size_MHz": 5.53, "highest_NQR_line_MHz": 1.18}, "Ti1": {"Vzz_1e21_V_per_m2": -1.39, "asymmetry": 0.29, "isotope": "49Ti", "quadrupole_coupling_size_MHz": 8.31, "highest_NQR_line_MHz": 1.77}, "Ti2": {"Vzz_1e21_V_per_m2": 2.52, "asymmetry": 0.38, "isotope": "49Ti", "quadrupole_coupling_size_MHz": 15.1, "highest_NQR_line_MHz": 3.18}}}, "structure": {"cell": {"a": 5.312, "c": 4.822}, "sites": [["Sc", "2c", "1/3", "2/3", 0], ["Ti", "1a", 0, 0, 0], ["Ti", "3g", 0.3133, 0, 0.5]], "relaxed_in": "r²SCAN", "starting_structure": "a calculated one from the Open Quantum Materials Database"}, "ground_state": {"method": "r²SCAN", "program": "dft", "energy_above_hull_meV_per_atom": 81, "magnetic_order": "ferrimagnetic"}, "notes_on_the_results": {"notes": ["At Ti1 and Ti2, a coarser mesh of k-points may change the gradient by up to a quarter, or by 0.04 × 10²¹ V/m² where it is small.", "The gradients are those of the magnetic state, whose order, uneven filling of the orbitals or slight distortion can give a site a gradient or an asymmetry that the structure's symmetry forbids. Where it makes a site's atoms differ, the largest is given. Vzz runs from +2.19 to +2.52 at Ti2. An NQR line leaves out the hyperfine field of that order, which would split it.", "The remaining notes are on the crystal's structure and ground state.", "Another structure of this formula, one from OQMD in space group Cmcm, lies 23 meV per atom below the crystal."]}, "run_times": {"this_property": ["r²SCAN single point with electric field gradients, 2 runs (12 atoms, spin-polarised): 2.6 min (360 k-points) and 5.0 min (768 k-points) on 16 vCPUs (Intel Xeon)."]}}